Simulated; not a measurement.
{"formula": "Cu4Ga3AlSe8", "space_group": "P1", "property": "surface energy and band edges", "of": {"face": "(0 0 1)", "terminations": ["Cu, with Se at 0.64 Å, Cu at 1.25 Å, Se at 1.87 Å and Al at 2.50 Å beneath it as cut", "Se, with Ga at 0.65 Å, Se at 1.27 Å, Ga at 1.89 Å, Se at 2.54 Å, Cu at 3.15 Å, Se at 3.77 Å, Cu at 4.40 Å, Se at 5.03 Å and Ga at 5.65 Å beneath it as cut"]}, "method": {"name": "r²SCAN on a slab, with HSE06 for the band edges that are marked so", "program": "dft", "known_error": "In our tests on ten faces, ionisation energies were on average 0.4 eV off in HSE06 and 0.8 in r²SCAN, and up to 1.1 and 1.7 too low (MgO), and seven faces' affinities 0.3 and 0.4 eV off on average, and up to 0.9 and 1.2; the surface energy is untested."}, "notes": ["The cut breaks 8.6 Cu–Se (2.40 to 2.41 Å) and 2.9 Ga–Se (2.43 Å) bonds per nm², for the two new faces together.", "The slab's two sides differ, so its energy and stress are their means, and any pair of numbers is in the order of the terminations.", "The slab is bare and stoichiometric. A learned potential (PET-OMat) chose its cut and starting positions, from which r²SCAN relaxed it, with its middle held. A reconstruction may have been missed.", "The remaining notes are on the crystal's structure and ground state.", "r²SCAN puts Cu's and Ag's filled d levels too high, so such a compound's gap is typically 0.6 to 1.1 eV too narrow, and can close."], "caution": "Some of these results are doubtful; see the notes after them.", "structure": {"cell": {"a": 5.605, "b": 6.813, "c": 10.452, "alpha": 89.42, "beta": 74.45, "gamma": 65.71}, "sites": [["Cu", "1a", 0, 0, 0], ["Cu", "1a", 0.1232, 0.1251, 0.6245], ["Cu", "1a", 0.4986, 0.4992, 0.4999], ["Cu", "1a", 0.6257, 0.624, 0.1252], ["Ga", "1a", 0.3736, 0.3749, 0.8749], ["Ga", "1a", 0.7487, 0.7499, 0.7501], ["Ga", "1a", 0.8751, 0.8743, 0.3748], ["Al", "1a", 0.2499, 0.2493, 0.2497], ["Se", "1a", 0.0655, 0.812, 0.5624], ["Se", "1a", 0.1893, 0.9377, 0.1865], ["Se", "1a", 0.3076, 0.0626, 0.812], ["Se", "1a", 0.435, 0.1882, 0.4369], ["Se", "1a", 0.5621, 0.3117, 0.0637], ["Se", "1a", 0.688, 0.4356, 0.6857], ["Se", "1a", 0.8131, 0.5594, 0.3124], ["Se", "1a", 0.9346, 0.6895, 0.9395]], "relaxed_in": "r²SCAN", "starting_structure": "a guess, made by putting other elements into another crystal's structure, and relaxing or resizing it with learned potentials", "slab": {"atoms": 48, "thickness_A": 30.0, "surface_cell": {"a": 5.61, "b": 6.81, "gamma": 65.7}}}, "values": {"mean_surface_energy_J_per_m2": 0.46, "ionisation_energy_eV": [5.08, 5.14], "electron_affinity_eV": [4.31, 4.38], "ionisation_energy_hse06_eV": [5.65, 5.69], "electron_affinity_hse06_eV": [4.1, 4.13], "mean_tensile_surface_stress_averaged_over_directions_N_per_m": 0.1, "outer_atoms_move_out_from_slab_middle_A": [{"Cu": -0.98}, {"Se": -0.05}]}, "ground_state": {"method": "r²SCAN", "program": "dft", "energy_above_hull_meV_per_atom": 1, "magnetic_order": "none"}, "notes_on_the_results": {"notes": ["Relaxing forms new Cu–Cu bonds of 2.66 Å.", "It moves Cu atoms by up to 1.2 Å, so the values are of a face that has rearranged, and may no longer end as it was cut.", "Another cut of this face gives 0.46 J/m², as the mean of its two sides."]}, "run_times": {"this_property": ["The learned potential PET-OMat, first guess at the structure, which DFT may not use (16 atoms): 9 s on 4 vCPUs (AMD EPYC).", "The learned potential PET-OMat, screening and relaxations of candidate slabs, 5 runs (at most 128 atoms): from 46 s (1 face) to 4.9 min (19 faces) on 16 vCPUs, summing to 8.6 min.", "r²SCAN single point, 27 runs: from 16 s (32 atoms, 9 k-points, cell with vacuum) to 7.8 min (96 atoms, 36 k-points, cell with vacuum) on 16 vCPUs (AMD EPYC), summing to 49 min.", "r²SCAN relaxation in a fixed cell, 8 runs (cell with vacuum): from 40 s (32 atoms, 16 k-points, 5 steps) to 2.9 min (80 atoms, 8 k-points, 5 steps) on 16 vCPUs (AMD EPYC), summing to 13 min.", "r²SCAN single point with band energies, 6 runs: from 15 s (16 atoms, 60 k-points, bands at 1 k-point) to 5.1 min (80 atoms, 15 k-points, bands at 17 k-points, cell with vacuum) on 16 vCPUs (AMD EPYC), summing to 15 min.", "HSE06 single point (16 atoms, 60 k-points): 37 s on 32 vCPUs (AMD EPYC).", "HSE06 single point, 4 runs (cell with vacuum): from 1.7 min (32 atoms, 9 k-points) to 5.0 min (48 atoms, 6 k-points) on 16 vCPUs (AMD EPYC), summing to 13 min.", "Together these used 27 vCPU-hours.", "These runs were for 6 cuts of its faces together."]}}